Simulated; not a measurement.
{"fragment": "NH2", "formula": "H2N", "face": "tetragonal WSi₂(112)", "about": "Part of a network of reactions for the thermal atomic layer deposition of WSi2 on itself. The slab was cut from the crystal at rev-vdW-DF2's lattice (a = 3.226, c = 7.858 Å), and is 8.4 Å thick, with its lowest 57% of atoms held and Si outermost. In rev-vdW-DF2 it had the lowest surface energy of 19 endings of 9 low-index faces that aren't polar, each in its smallest cell, at chemical potentials midway between those of the film's equilibria with its two neighbouring solids. In rev-vdW-DF2's tests of this slab with Cl, CO and an adatom, a finer k-mesh than the energies' moved an energy of adsorption by up to 0.005 eV (0.3%), a wider cell (where the site was the same) by 0.04 eV (2.4%), and more held layers by 0.09 eV (5.5%), where the percentages are of those energies' mean size. Its outer atoms shift off their symmetric places, in patterns that lie within 0.02 eV a cell of one another. The film is taken to be this form of the crystal, though it may grow in another, or be amorphous.", "method": "Plane-wave PAW DFT. rev-vdW-DF2 made the structures and vibrations, from starts that learned potentials proposed, and r²SCAN+rVV10, optB88-vdW and RPBE are single points on those structures. optB88-vdW is close kin to rev-vdW-DF2, so their agreement shows little, and RPBE has no dispersion, so it binds large fragments too weakly. A star marks what is adsorbed. Each fragment is alone in its cell on a clean face, where a film that grows is crowded and rough. Energies are electronic, with no zero-point energy unless they say so. The slab is W24Si60, with its lowest 48 atoms held, in a cell of 1.24 nm² by 25 Å, with a dipole correction. Its k-mesh is 2×2 shifted for structures and 3×3 for energies, which are extrapolated from a Gaussian smearing of 0.2 eV. Each energy had a search for lower electronic states. rev-vdW-DF2's also tested for a magnet, and the other methods have spin only where it found one. Free molecules and solids were relaxed in rev-vdW-DF2 too, in cells and meshes of their own, and each method has one cutoff for them and the slab. Atoms count as bonded within 1.22 times the sum of their covalent radii plus 0.1 Å, and hollows of different stacking aren't told apart. Wavenumbers are with the slab held still, so by the reduced mass the stretch of a bond to one of its atoms is too low, by up to about half where that atom is much the lighter.", "search": "The learned potential PET-MAD relaxed 32 starts, which were made by docking it at random sites. It then tried 16 changes to the lowest. Another learned potential relaxed 96 more starts. DFT relaxed 2 of the proposed structures.", "known_errors": ["Against 9 binding energies of H, O and small molecules on Ru, Rh and Ir, derived from measurements, the mean absolute error was 0.33 eV (29% of the mean size) in rev-vdW-DF2, 0.49 (43%) in r²SCAN+rVV10, 0.33 (29%) in optB88-vdW and 0.29 (25%) in RPBE. In rev-vdW-DF2, all of them were too strong. RPBE's error is mostly that of NH₃ and two alkanes, which it binds too weakly or not at all. In rev-vdW-DF2, 7 differences between them of over 0.2 eV (0.61 on average) were 25% off, and 100% had the right sign. So rev-vdW-DF2 missed our pass mark (0.2 eV and 25%, with differences under 50% off and 85% right in sign). Trends between faces are barely tested. No measured case had a halogen, a precursor or a large ligand, or was on Mo or a compound.", "A random 75 early fragments were searched again, about three times as hard and from another seed. In rev-vdW-DF2 that found a state over 0.1 eV lower (3% of a mean formation energy) in 6 of them, by at most 0.8 eV. The larger ones among them had had about 50 to 65 starts on PET-MAD, where later ones have 112."], "formation_energy_eV": {"reaction": "NH3(g) → NH2* + 0.5 H2(g)", "rev-vdW-DF2": -1.07, "r²SCAN+rVV10": -1.18, "optB88-vdW": -1.11, "RPBE": -0.77, "range": "0.41 eV, 40% of their mean size (0.11 eV without RPBE)", "signs": "agree"}, "in_rev-vdW-DF2": {"bonded": "N to 1 Si", "bonds_to_the_slab_Å": {"N1–Si(s)": [1.72]}, "own_bonds_Å": {"N1–H2": 1.02, "N1–H3": 1.02}, "bader_charge_e": -0.74, "bader_charges_e": {"N1": -1.51, "H2": 0.38, "H3": 0.38}, "work_function_eV": {"clean": 4.63, "with_it": 4.29}, "largest_move_of_a_slab_atom_Å": 0.14, "poses_and_their_eV_above_it_on_the_structures_mesh": [["N to 1 Si", 0.0], ["N to 1 Si and 1 W", 0.45]], "structure_Å": "N1 0.00 0.00 1.84; H2 -0.58 -0.63 2.39; H3 0.56 0.63 2.40; Si(s) 0.07 -0.01 0.13"}, "run_times": ["a search for a fragment's poses with the learned potential PET-MAD (87 atoms): 119 s on 16 vCPUs (AMD EPYC).", "relaxations with a learned potential, and not DFT (87 atoms): 9 s on one shared H100.", "rev-vdW-DF2 relaxation of a slab, 3 runs (84 to 87 atoms): 26 to 162 s each on 16 vCPUs (AMD EPYC, Intel Xeon).", "rev-vdW-DF2 single point on a slab, with a search for lower electronic states, 3 runs (84 to 87 atoms): 16 to 489 s each on 16 vCPUs (AMD EPYC).", "r²SCAN+rVV10 single point on a slab, with a search for lower electronic states, 2 runs (84 to 87 atoms): 82 to 168 s each on 16 vCPUs (AMD EPYC, Intel Xeon).", "optB88-vdW single point on a slab, with a search for lower electronic states, 2 runs (84 to 87 atoms): 29 to 63 s each on 16 vCPUs (AMD EPYC, Intel Xeon).", "RPBE single point on a slab, with a search for lower electronic states, 2 runs (84 to 87 atoms): 19 to 72 s each on 16 vCPUs (AMD EPYC, Intel Xeon).", "rev-vdW-DF2 force constants of an adsorbate by finite differences in the DFT code (87 atoms): 586 s on 16 vCPUs (Intel Xeon)."]}